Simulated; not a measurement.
{"formula": "K2Fe(SO4)2·2H2O", "space_group": "P-1", "property": "refractive index and optical absorption", "method": {"name": "r²SCAN+U by independent particles, moved to HSE06's gap, without excitons, local fields, phonons or spin–orbit coupling", "program": "dft", "known_error": "We have no test on magnets, and in our tests on 54 other crystals with direct gaps over 1.2 eV, it missed the refractive index measured below the gap by 3% on average."}, "notes": ["In a magnet one shift for all transitions is crude, and those within an ion's own shell, which colour many such crystals, are missing.", "The onsets share the error of HSE06's gap. In our tests on 44 magnetic insulators of 3d metals, HSE06 missed the measured gap, mostly an edge of absorption, by 0.7 eV on average, and was usually too wide.", "The remaining notes are on the crystal's structure and ground state.", "In our tests on oxides, the gap in r²SCAN with a U missed measured ones by 0.5 eV on average, and was about as often too wide as too narrow.", "r²SCAN+U can choose the wrong magnetic order, or give one to a crystal that really has none."], "caution": "Some of these results are doubtful; see the notes after them.", "structure": {"cell": {"a": 5.384, "b": 6.466, "c": 7.277, "alpha": 110.37, "beta": 95.7, "gamma": 105.89}, "sites": [["K", "2i", 0.2841, 0.6777, 0.2618], ["Fe", "1a", 0, 0, 0], ["H", "2i", 0.1334, 0.9649, 0.6725], ["H", "2i", 0.1646, 0.1611, 0.3969], ["S", "2i", 0.3618, 0.6923, 0.7772], ["O", "2i", 0.0355, 0.0152, 0.3011], ["O", "2i", 0.1576, 0.7265, 0.9011], ["O", "2i", 0.2696, 0.4487, 0.6324], ["O", "2i", 0.4015, 0.857, 0.6749], ["O", "2i", 0.3877, 0.261, 0.0847]], "relaxed_in": "r²SCAN+U (U = 2.5 eV on Fe)", "starting_structure": "a calculated one from the Materials Project"}, "values": {"refractive_index_at_long_wavelengths": 1.58, "electronic_permittivity": 2.49, "refractive_index_at_589_nm": 1.59, "refractive_index_at_589_nm_by_polarisation": {"at 20° from c": 1.57, "at 60° from b": 1.59, "at 25° from a": 1.6}, "birefringence_at_long_wavelengths": 0.032, "birefringence_at_589_nm": 0.034, "abbe_number": 70, "onset_of_direct_absorption_at_1_per_μm_eV": 5.68, "onset_above_band_gap_eV": 1.33, "onset_of_direct_absorption_at_10_per_μm_eV": 6.31, "direct_absorption_at_589_nm_per_μm": 0, "efficiency_of_an_ideal_solar_cell_0.5_μm_thick_by_direct_absorption_percent": 0.0}, "ground_state": {"method": "r²SCAN+U", "program": "dft", "energy_above_hull_meV_per_atom": 0, "magnetic_order": "antiferromagnetic"}, "notes_on_the_results": {"notes": ["Every transition is moved up by 0.70 eV, which makes the least direct gap 4.36 eV, as in HSE06. That is also its band gap, to within 0.02 eV.", "The transition across r²SCAN+U's least direct gap is forbidden or nearly so: its Kane energy 2|p|²/m is under 0.01 eV. No transition at that point up to 3.0 eV higher has a mean Kane energy of 1 eV.", "Direct absorption that is under 1 per μm, but can still matter in a thick piece, begins at the least direct gap of 4.36 eV.", "Some polarisation reaches 1 per μm at 5.58 eV, but from 5.78 to 6.09 eV none does, and only at 6.29 eV do they all. The first polarisation lies at 6° from a and the last at 12° from c, 89° apart. In between, the strongest absorption falls back to 0.07 per μm, at 5.90 eV.", "Up to 11 eV, the mean ε₂, smoothed, has peaks of 0.53 at 6.4 eV and 0.35 at 7.1 eV.", "A weaker band lies below the main absorption, and the onset at 1 per μm may be either's."]}, "run_times": {"this_property": ["HSE06 single point with band energies (38 atoms, 12 k-points, bands at 7 k-points, spin-polarised): 2.2 min on 16 vCPUs (AMD EPYC).", "r²SCAN+U single point with independent-particle optics, 2 runs (38 atoms, 105 k-points, spin-polarised): 2.8 min (1 k-point for the optics, 71 empty bands) and 30 min (112 empty bands) on 16 vCPUs (AMD EPYC).", "Together these used 9.3 vCPU-hours."]}}